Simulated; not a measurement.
{"formula": "CaAg", "space_group": "Pnma", "property": "plasma frequency and Fermi velocity", "method": {"name": "r²SCAN", "program": "The DFT code and BoltzTraP2 26.3.1", "known_error": "In our tests on 28 metals, its plasma frequencies missed the measured ones by 13% in the median and were mostly too high, most of all in the magnets Fe and FeSn, at 1.7 and 2.6 times the measured."}, "notes": ["BoltzTraP2 interpolated the bands from 432 irreducible k-points. The sums over the Fermi surface are at 300 K, without spin–orbit coupling. The plasma frequency is Drude's, unscreened. All electrons are taken to have one mean free path λ, which isn't calculated. Correlations that make electrons heavier are left out."], "structure": {"cell": {"a": 7.678, "b": 4.636, "c": 6.01}, "sites": [["Ca", "4c", 0.1795, 0.25, 0.1333], ["Ag", "4c", 0.0354, 0.25, 0.6301]], "relaxed_in": "r²SCAN", "starting_structure": "a calculated one from the Alexandria database"}, "values": {"plasma_frequency_eV": 4.47, "rms_fermi_velocity_1e5_m_per_s": 6.32, "resistivity_times_mean_free_path_1e-16_ohm_m2": 16.5, "lowest_plasma_frequency_eV": 3.8, "highest_plasma_frequency_eV": 4.95, "resistivity_times_mean_free_path_along_best_axis_1e-16_ohm_m2": 13.4, "resistivity_times_mean_free_path_along_worst_axis_1e-16_ohm_m2": 22.6}, "ground_state": {"method": "r²SCAN", "program": "dft", "energy_above_hull_meV_per_atom": 0, "magnetic_order": "none"}, "notes_on_the_results": {"notes": ["The plasma frequency is 4.95 eV along b, 4.57 along a and 3.80 along c, with a root mean square of 4.47. On their own k-mesh, these sums have 0.51 states per eV and atom at the Fermi level.", "The resistivity times λ is 13.4 × 10⁻¹⁶ Ω m² along b, 16.0 along a and 22.6 along c, with a harmonic mean of 16.5."]}, "run_times": {"this_property": ["r²SCAN single point with band energies (8 atoms, 224 k-points, bands at 75 k-points): 28 s on 4 vCPUs (AMD EPYC).", "r²SCAN single point with band energies, 4 runs (8 atoms, 224 k-points): from 9 s (bands at 180 k-points) to 15 s (bands at 432 k-points) on 16 vCPUs (AMD EPYC), summing to 51 s.", "BoltzTraP2, band interpolation and Boltzmann transport, 3 runs (8 atoms, 6 bands): from 5 s (75 irreducible k-points) to 6 s (432 irreducible k-points) on 4 vCPUs (AMD EPYC), summing to 16 s.", "Together these used 17 vCPU-minutes."]}}